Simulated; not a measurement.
{"material": "amorphous Al₈₈Nb₇Ti₅ oxide", "family": "optical oxide films and glasses", "design": {"base": "Al", "second": "Nb", "second_percent": 7, "third": "Ti", "third_percent": 5, "fourth": null, "fourth_percent": 0}, "nominal_atomic_percent": {"Al": 33.91, "Nb": 2.7, "O": 61.46, "Ti": 1.93}, "method": "One cell of this glass, which learned potentials quenched from the melt and DFT then relaxed. One cell's values scatter about the glass's. Springs kept the hot anions from pairing. So fast a quench leaves more disorder than a real glass has, and the composition may really crystallise or unmix. VASP then calculated the cells in r²SCAN+rVV10 at one k-point, without spin. A cell counts as relaxed if no force is over 0.15 eV/Å. A learned potential proposes how the ions follow a strain or a field, and directions in which it slides are pinned. That can leave one cell's modulus a fifth too high. The moduli are Voigt's averages, an upper bound. Neighbours are counted within 1.32 times the cation's usual distance to its three nearest anions, and their means are over the cations. The mean bond length averages each kind of bond's median. The formation energy is from the elements' crystals and molecules, whose runs had their own cutoff and k-meshes, with no correction. The electrons' responses are plain r²SCAN's. The spectrum is of independent electrons on a finer mesh, with the empty bands raised by HSE06's shift. Tauc's line is fitted where α is 30,000 to 200,000 per cm, and no gap is given where it ends well below the cells' lowest transitions. The index is at 633 nm, from ε∞ in a finite field, with that spectrum's dispersion.", "check_against_measurements": {"summary": "Against measurements on dense films and bulk glasses of oxides and oxynitrides, this method's mean error, and its root-mean-square error in a change, were: density 1% low and 5% (45 cases); Young's modulus 18% low and 21% (29 cases); index 1% high and 3% (34 cases); dielectric constant κ 3% low and 37% (76 cases); Tauc gap 13% low and 23% (31 cases, and 1 with no value). Over amorphous materials of all sorts, they were 1% high and 2% for 50 bond lengths, and 1% high and 13% for 53 coordination numbers. No formation energy or thermal conductivity was compared.", "properties": {"density": {"bar": "met", "least_change_taken_as_resolved": "12%"}, "Young's modulus": {"bar": "missed, with an error in a change of 21% (23% among films), against a bar of 11% and 64% for predicting no change", "least_change_taken_as_resolved": "26%"}, "refractive index": {"bar": "missed, with an error in a change of 4.1% among films, against a bar of 3.5% and 19% for predicting no change", "least_change_taken_as_resolved": "7%"}, "dielectric constant κ": {"bar": "missed, with an error in a change of 37% (45% among films), against a bar of 15% and 90% for predicting no change", "least_change_taken_as_resolved": "57%"}, "Tauc gap": {"bar": "missed, with an error in a change of 23%, against a bar of 9% and 39% for predicting no change", "least_change_taken_as_resolved": "26%"}, "mean bond length": {"bar": "missed, with an error in a change of 2.7% among films, against a bar of 2% and 22% for predicting no change", "least_change_taken_as_resolved": "4%"}, "mean coordination number": {"bar": "missed, with an error in a change of 13% (15% among films), against a bar of 10% and 69% for predicting no change", "least_change_taken_as_resolved": "17%"}}}, "atoms_in_the_cell": {"Al": 34, "Nb": 2, "O": 60, "Ti": 2}, "density_g_per_cm3": 3.3, "youngs_modulus_gpa": 143.192, "mean_coordination": 4.684, "mean_bond_length_angstrom": 1.829, "formation_energy_ev_per_atom": -3.192, "static_dielectric_constant": 8.62, "refractive_index": 1.743, "tauc_gap_ev": 4.574, "bulk_modulus_gpa": 117.647, "shear_modulus_gpa": 55.195, "electronic_dielectric_constant": 2.975, "hse06_gap_between_levels_at_gamma_ev": 4.316, "failures": [], "structure_from_the_learned_potential": {"cubic_cell_side_angstrom": 10.299, "positions_angstrom": {"Al": [[2.579, 1.674, 2.582], [1.61, 2.118, 5.478], [1.454, 7.784, 9.317], [4.647, 8.95, 9.074], [6.128, 8.651, 4.607], [0.845, 9.223, 6.439], [8.3, 8.669, 7.248], [8.74, 6.218, 9.143], [0.174, 9.015, 2.545], [6.263, 1.223, 9.854], [1.799, 0.178, 10.029], [4.119, 6.48, 0.308], [4.871, 3.948, 3.346], [4.742, 5.842, 7.785], [7.342, 2.392, 2.301], [6.966, 2.261, 5.186], [6.522, 9.889, 1.482], [3.386, 9.079, 1.313], [0.953, 1.735, 8.102], [3.093, 7.944, 6.478], [4.042, 3.388, 0.502], [8.282, 1.349, 7.786], [8.064, 7.751, 2.702], [5.61, 10.223, 6.823], [8.975, 9.206, 9.957], [8.617, 3.676, 9.062], [0.029, 7.003, 4.978], [6.688, 5.199, 1.091], [9.701, 1.844, 3.479], [3.722, 2.334, 8.102], [0.209, 2.631, 0.895], [4.323, 1.289, 4.997], [2.624, 4.553, 6.533], [1.823, 4.498, 3.338]], "Nb": [[2.974, 7.135, 3.509], [7.02, 5.58, 5.424]], "O": [[7.691, 3.749, 5.722], [2.509, 3.71, 4.874], [2.035, 2.846, 7.135], [5.396, 2.512, 4.366], [7.714, 4.974, 9.99], [7.074, 1.203, 6.551], [2.39, 3.696, 0.007], [7.552, 2.265, 9.134], [1.938, 8.48, 2.409], [0.006, 2.762, 4.935], [8.247, 7.847, 8.841], [0.907, 5.079, 6.656], [8.821, 4.987, 7.837], [3.893, 2.845, 2.208], [7.18, 6.699, 1.662], [9.669, 7.825, 3.589], [2.508, 6.405, 9.93], [5.036, 9.422, 0.664], [8.962, 10.093, 8.101], [4.9, 7.086, 9.14], [3.998, 7.423, 1.788], [9.614, 2.562, 7.698], [2.927, 8.928, 9.868], [1.033, 5.265, 1.887], [5.263, 10.164, 4.954], [4.369, 7.775, 4.53], [9.048, 2.484, 1.854], [10.063, 3.913, 10.075], [4.404, 1.45, 6.727], [6.247, 1.375, 1.428], [2.721, 1.215, 4.293], [4.95, 4.955, 0.545], [2.625, 0.447, 1.34], [0.485, 1.441, 9.945], [4.301, 8.923, 7.259], [2.547, 1.066, 8.717], [6.88, 9.145, 3.0], [3.424, 6.231, 6.636], [9.705, 8.195, 6.256], [6.505, 3.945, 2.35], [3.493, 5.263, 3.056], [1.194, 2.776, 2.481], [5.51, 5.024, 4.622], [9.143, 8.624, 1.396], [0.182, 0.339, 3.153], [0.945, 0.67, 6.52], [0.512, 9.204, 9.892], [6.328, 6.035, 7.062], [1.72, 8.257, 7.644], [7.179, 7.161, 4.355], [0.122, 6.522, 9.577], [4.033, 4.175, 7.753], [1.852, 8.338, 5.19], [1.446, 6.088, 4.237], [6.85, 8.878, 6.316], [5.755, 0.006, 8.623], [9.143, 5.662, 5.198], [7.923, 1.72, 3.843], [7.578, 10.175, 0.112], [4.787, 2.317, 9.625]], "Ti": [[9.704, 4.244, 6.303], [1.194, 5.129, 0.162]]}}, "structure_relaxed_by_dft": {"cubic_cell_side_angstrom": 10.28, "positions_angstrom": {"Al": [[2.562, 1.668, 2.582], [1.605, 2.111, 5.47], [1.46, 7.765, 9.285], [4.642, 8.933, 9.056], [6.12, 8.635, 4.602], [0.845, 9.197, 6.424], [8.284, 8.648, 7.237], [8.718, 6.207, 9.128], [0.168, 8.998, 2.536], [6.249, 1.222, 9.836], [1.795, 0.173, 10.008], [4.118, 6.47, 0.316], [4.857, 3.948, 3.349], [4.736, 5.823, 7.779], [7.321, 2.389, 2.3], [6.948, 2.257, 5.18], [6.523, 9.868, 1.478], [3.383, 9.068, 1.31], [0.947, 1.723, 8.085], [3.116, 7.926, 6.436], [4.03, 3.375, 0.505], [8.269, 1.34, 7.771], [8.05, 7.736, 2.705], [5.598, 10.205, 6.809], [8.964, 9.193, 9.934], [8.595, 3.67, 9.034], [0.028, 6.978, 4.969], [6.671, 5.192, 1.091], [9.68, 1.848, 3.468], [3.71, 2.327, 8.091], [0.205, 2.632, 0.891], [4.309, 1.289, 4.992], [2.618, 4.541, 6.527], [1.822, 4.482, 3.326]], "Nb": [[2.957, 7.126, 3.507], [7.007, 5.577, 5.431]], "O": [[7.678, 3.741, 5.715], [2.506, 3.704, 4.863], [2.026, 2.838, 7.123], [5.38, 2.513, 4.364], [7.7, 4.964, 9.975], [7.061, 1.196, 6.539], [2.379, 3.677, 10.278], [7.529, 2.263, 9.106], [1.925, 8.464, 2.392], [0.005, 2.762, 4.923], [8.225, 7.836, 8.83], [0.904, 5.081, 6.647], [8.8, 4.985, 7.815], [3.872, 2.845, 2.211], [7.15, 6.696, 1.664], [9.653, 7.813, 3.586], [2.509, 6.393, 9.912], [5.037, 9.396, 0.664], [8.957, 10.07, 8.083], [4.893, 7.077, 9.128], [3.988, 7.413, 1.797], [9.593, 2.559, 7.682], [2.926, 8.908, 9.848], [1.039, 5.254, 1.873], [5.253, 10.148, 4.938], [4.355, 7.764, 4.553], [9.024, 2.492, 1.848], [10.04, 3.908, 10.048], [4.397, 1.443, 6.72], [6.228, 1.374, 1.427], [2.708, 1.207, 4.291], [4.936, 4.939, 0.543], [2.623, 0.449, 1.338], [0.478, 1.436, 9.923], [4.297, 8.91, 7.243], [2.543, 1.057, 8.699], [6.875, 9.136, 3.002], [3.421, 6.211, 6.622], [9.687, 8.163, 6.248], [6.488, 3.943, 2.351], [3.49, 5.256, 3.052], [1.181, 2.775, 2.478], [5.501, 5.014, 4.629], [9.124, 8.603, 1.389], [0.182, 0.345, 3.131], [0.937, 0.663, 6.498], [0.515, 9.18, 9.864], [6.326, 6.032, 7.076], [1.735, 8.231, 7.61], [7.171, 7.148, 4.348], [0.127, 6.512, 9.535], [4.024, 4.159, 7.748], [1.849, 8.309, 5.161], [1.433, 6.069, 4.215], [6.839, 8.861, 6.304], [5.751, 0.006, 8.608], [9.123, 5.637, 5.171], [7.908, 1.719, 3.839], [7.577, 10.172, 0.111], [4.771, 2.305, 9.61]], "Ti": [[9.682, 4.23, 6.285], [1.194, 5.118, 0.143]]}}, "run_times": ["melt and quench on the learned potential PET-MAD-S 1.6 (with VASP's single points, to correct its pressure), 6 runs (98 to 104 atoms): 5,144 to 6,504 s each on 4 vCPUs (AMD EPYC).", "r²SCAN+rVV10 relaxation in VASP, 6 runs (98 to 104 atoms): 306 to 693 s each on 16 vCPUs (AMD EPYC, Intel Xeon).", "r²SCAN response to a field in VASP, 4 runs (98 to 104 atoms): 586 to 1,957 s each on 16 vCPUs (AMD EPYC, Intel Xeon).", "r²SCAN+rVV10 force constants in VASP, 4 runs (98 to 104 atoms): 557 to 873 s each on 16 vCPUs (AMD EPYC, Intel Xeon).", "r²SCAN+rVV10 elastic constants in VASP, 6 runs (98 to 104 atoms): 736 to 1,431 s each on 16 vCPUs (AMD EPYC).", "HSE06 levels in VASP, 4 runs (98 to 104 atoms): 94 to 172 s each on 16 vCPUs (AMD EPYC, Intel Xeon).", "r²SCAN optical spectrum in VASP, 4 runs (98 to 104 atoms): 450 to 727 s each on 16 vCPUs (AMD EPYC)."]}